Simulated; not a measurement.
{"formula": "Ba2ZnS3", "space_group": "Pnma", "property": "dielectric response", "method": {"name": "r²SCAN perturbation theory for the field, and r²SCAN+rVV10 finite displacements for the vibrations, at 0 K", "program": "dft", "known_error": "In our tests against measurements, in r²SCAN, electronic permittivities of main-group and closed-shell compounds were typically 4% too high (65 crystals), and static ones under 20 were 4% off (85, mostly measured at room temperature)."}, "notes": ["The indices and the reflectance, at normal incidence, hold well below the gap and above the vibrations, and the polarisability is by Clausius and Mossotti's relation. A single permittivity is a mean over directions, and the single index and the reflectance follow from the mean electronic permittivity. The principal indices are listed lowest first, and the birefringence is their spread.", "Tensors have x along a and y in the plane of a and b, and a Born tensor is that of the atom at its site's listed position, with a row for each direction of the field. An element's sites are numbered in the structure's order.", "The listed frequencies are harmonic, at Γ and transverse, with each degenerate set given once. Stability away from Γ wasn't calculated.", "The remaining notes are on the crystal's structure and ground state.", "The gap in r²SCAN+rVV10 is typically 20 to 30% too narrow, by our tests."], "values": {"static_permittivity": 12.0, "electronic_permittivity": 5.01, "ionic_permittivity": 7.01, "refractive_index": 2.24, "principal_refractive_indices": [2.224, 2.228, 2.263], "birefringence": 0.038, "reflectance_below_the_gap": 0.146, "electronic_polarisability_Å3_per_formula_unit": 21.7, "static_permittivity_tensor": [[11.0, 0, 0], [0, 13.4, 0], [0, 0, 11.7]], "electronic_permittivity_tensor": [[4.96, 0, 0], [0, 5.12, 0], [0, 0, 4.95]], "born_charges_e": [{"site": "Ba1", "mean": 2.6, "tensor": [[2.94, 0, 0.34], [0, 2.24, 0], [0.25, 0, 2.62]]}, {"site": "Ba2", "mean": 2.71, "tensor": [[2.44, 0, -0.2], [0, 2.76, 0], [-0.16, 0, 2.93]]}, {"site": "Zn", "mean": 1.85, "tensor": [[1.79, 0, 0], [0, 2.33, 0], [-0.04, 0, 1.43]]}, {"site": "S1", "mean": -2.36, "tensor": [[-2.5, 0, 0.12], [0, -2.11, 0], [0.11, 0, -2.47]]}, {"site": "S2", "mean": -2.41, "tensor": [[-1.99, 0, 0.06], [0, -3.09, 0], [0, 0, -2.17]]}, {"site": "S3", "mean": -2.38, "tensor": [[-2.68, 0, -0.02], [0, -2.13, 0], [0.04, 0, -2.33]]}], "infrared_active_frequencies_cm-1": [62, 64, 77, 87, 89, 98, 106, 110, 111, 116, 126, 129, 163, 171, 176, 177, 201, 203, 215, 228, 233, 239, 242, 291, 293, 312, 317], "permittivity_that_each_adds": [0.04, 0.0, 0.05, 0.0, 0.14, 0.04, 0.03, 0.1, 0.1, 0.01, 0.41, 1.02, 1.56, 0.86, 0.01, 0.26, 0.72, 0.91, 0.23, 0.01, 0.01, 0.07, 0.17, 0.04, 0.17, 0.01, 0.04], "other_optical_frequencies_cm-1": [46, 55, 59, 59, 64, 65, 66, 71, 73, 77, 89, 89, 91, 92, 97, 105, 109, 111, 122, 127, 127, 166, 166, 166, 169, 170, 170, 173, 190, 204, 207, 214, 214, 215, 215, 236, 244, 266, 295, 304, 313, 321], "highest_polar_longitudinal_frequency_cm-1": 328}, "structure": {"cell": {"a": 12.024, "b": 4.188, "c": 12.596}, "sites": [["Ba", "4c", 0.0114, 0.25, 0.1741], ["Ba", "4c", 0.1732, 0.25, 0.5184], ["Zn", "4c", 0.2551, 0.25, 0.804], ["S", "4c", 0.1354, 0.25, 0.9474], ["S", "4c", 0.2759, 0.25, 0.2091], ["S", "4c", 0.44, 0.25, 0.8602]], "relaxed_in": "r²SCAN+rVV10", "starting_structure": "a measured one from the Crystallography Open Database"}, "ground_state": {"method": "r²SCAN+rVV10", "program": "dft", "energy_above_hull_meV_per_atom": 0, "magnetic_order": "none"}, "notes_on_the_results": {"notes": ["Of the 7.01 that the ions add to the mean permittivity, 1.56 comes from the vibration at 163 cm⁻¹ (kinetic energy 86% S), 1.02 from that at 129 cm⁻¹ (42% Ba, 31% Zn and 27% S) and 0.91 from that at 203 cm⁻¹ (72% S and 21% Zn). The lowest vibration that adds 0.1 or more is at 89 cm⁻¹ (79% Ba and 16% Zn), and adds 0.14. The polar vibrations' mean frequency, weighted by what each adds and taken over inverse squares, is 158 cm⁻¹. That leaves out those under 87 cm⁻¹, which together add only 0.10.", "The lowest optical vibration's kinetic energy is 69% Ba, 18% S and 13% Zn, and the highest one's 82% S and 17% Zn.", "The structure's symmetry forbids piezoelectricity."]}, "run_times": {"this_property": ["r²SCAN+rVV10 finite-difference Γ-point phonons with their ground state (24 atoms, 32 k-points): 4.5 min on 16 vCPUs (AMD EPYC).", "r²SCAN DFPT permittivity and Born charges with their ground state (24 atoms, 32 k-points, further k-points of its own for the field's response): 51 s on 16 vCPUs (AMD EPYC).", "Together these used 85 vCPU-minutes."]}}